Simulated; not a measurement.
{"formula": "Mg2SeS", "space_group": "R-3m", "property": "point defect", "of": {"defect": "interstitial S"}, "method": {"name": "r²SCAN supercell at one k-point, searched from several starting structures in PBEsol, corrected for its size, and set against HSE06's band edges", "program": "VASP 6.6.1, with our DFT code for the band edges and the permittivity, and pydefect 0.10.1 for the correction"}, "notes": ["Charges from 0 to −2 were calculated, in a supercell of 48 atoms whose images lie 10.0 Å apart. There, at one mean-value k-point, away from Γ, VASP relaxed nine defect structures with PBEsol, and then, with r²SCAN, the best at each charge that the defect held. A relaxation stops, often at its first step in the second functional, once it is predicted to gain under 4 meV more in the first or 8 meV in the second, and that gain is counted. One that runs out of steps may have up to 50 meV left. The size correction (after Kumagai and Oba) uses a static permittivity of 15.9 to 16.1 by axis.", "Aligned by the mean electrostatic potential, HSE06's valence-band top lies 0.35 eV below r²SCAN's, and its conduction-band bottom 0.08 eV below r²SCAN's, whose gap is 2.62 eV with the supercell's settings. Unless it is said below, a deep level stays put while those edges move, so its depth changes by that edge's shift.", "Only its likeliest places were calculated, so a lower one may have been missed. Only the nearest neighbours are listed, so longer bonds may be left out. HSE06 often makes so wide a gap too narrow, by a few tenths of an eV or, in the widest, by over 2 eV, so levels may lie further from one edge or both than is given, and one just inside the true gap may be missed. The edges' error also passes into the formation energies of charged states, and of those with a shallow or localised carrier.", "The remaining notes are on the crystal's structure and ground state.", "The gap in r²SCAN is typically 20 to 30% too narrow, by our tests."], "caution": "Some of these results are doubtful; see the notes after them.", "structure": {"cell": {"a": 3.775, "c": 18.497}, "sites": [["Mg", "6c", 0, 0, 0.2469], ["Se", "3a", 0, 0, 0], ["S", "3b", 0, 0, 0.5]], "relaxed_in": "r²SCAN", "starting_structure": "a calculated one from the Alexandria database"}, "values": {"host_band_gap_eV": 2.89, "stable_charges": [0], "further_charges_may_be_stable": true, "transition_levels": [], "formation_energy_with_fermi_level_at_valence_band_top_eV": {"0": 2.17, "-2": 8.16}, "formation_energy_with_fermi_level_in_mid_gap_eV": 2.17, "growth_for_these_energies": {"favours_the_defect": "most", "chemical_potentials_from_elements_at_0_K_eV": {"S": -0.44}, "in_equilibrium_with": ["the phases into which the crystal would decompose, in its place", "solid MgS from the Materials Project", "solid MgSe from the Materials Project", "solid MgSe₂ from the Materials Project"]}, "opposite_growth": {"chemical_potentials_from_elements_at_0_K_eV": {"S": -3.35}, "in_equilibrium_with": ["the phases into which the crystal would decompose, in its place", "elemental Mg", "solid MgS from the Materials Project"], "adds_to_formation_energy_eV": 2.91}}, "ground_state": {"method": "r²SCAN", "program": "our DFT code", "energy_above_hull_meV_per_atom": 19, "magnetic_order": "none"}, "notes_on_the_results": {"notes": ["The defect is neutral at every Fermi level, with no level in the gap. No negative state was found to be stable in the gap (though the crossing (0/−2) lies only 0.10 eV inside the conduction band).", "At a charge of 0, it has 1 S at 1.99 Å and 3 Mg at 2.42 Å, and one S atom has moved 1.0 Å away from it.", "At a charge of −2 it or the atoms near it can rearrange, but the best such structure that was found misses being stable by 0.20 eV where it comes nearest: it has 4 Mg at 2.32 to 2.39 Å, and one S atom has moved 0.8 Å away from it.", "These energies put the crystal 19 meV per atom above its competing phases of other formulas, which is within the functional's error, so it is taken as level with them, which narrows the chemical potentials' range or fixes them. From its element at 0 K, whatever else that would form, it costs 0.44 eV less.", "No run was made at a positive charge, since the search stops where PBEsol shows no level of the defect's own for more holes, so such a state isn't ruled out.", "With the Fermi level at the valence-band top, the formation energy is 5.18 eV at a charge of −1. By these runs that charge is never stable, and in a larger cell the defect may not keep it."], "on_the_method": {"known_error": "This sort of defect wasn't checked systematically, but donors' levels deeper than 0.1 eV were 0.4 eV from measured ones on average, and anion vacancies' 0.6 eV; formation energies were 0.5 eV off for Schottky and Frenkel pairs, nearly all in halides, and a like calculation of neutral oxygen vacancies was 0.8 eV off."}}, "run_times": {"this_property": ["Our DFT code, r²SCAN single point (4 atoms, 108 k-points): 4 s on 4 vCPUs (Intel Xeon).", "Our DFT code, HSE06 single point (4 atoms, 108 k-points): 10 s on 16 vCPUs (Intel Xeon).", "Our DFT code, r²SCAN single point with band energies (4 atoms, 256 k-points, bands at 4 k-points): 6 s on 4 vCPUs (Intel Xeon).", "Our DFT code, r²SCAN DFPT Γ-point phonons, permittivity and Born charges with their ground state (4 atoms, 108 k-points, further k-points of its own for the field's response): 18 s on 4 vCPUs (AMD EPYC).", "pydefect, finite-size charge corrections, 15 runs: 2 to 4 s each on 4 vCPUs (AMD EPYC), summing to 41 s.", "Its runs, timed or not, include those on the perfect crystal, and any on an element, but not those behind its hull of competing phases."]}}